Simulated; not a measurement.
{"formula": "Sc3Pd2Zn9", "space_group": "Immm", "property": "orbital make-up of the electronic states", "method": {"name": "r²SCAN, with Löwdin's projections of the states", "program": "our DFT code", "known_error": "In our tests on 61 crystals, our DFT code and VASP agreed within 0.05 eV on a centre and 1 point on a share nine times in ten, but another choice of orbitals often changes a share by 10 to 60% of itself, and typically moves a centre by 0.1 eV, or by 0.3 for an early metal's d and 0.7 for a metal's p."}, "notes": ["Our DFT code projects the states on free atoms' orbitals, made orthogonal by Löwdin's method, and our own script averages over energy, so counts and shares are approximate.", "A shell's centre is the mean energy of the middle 80% of its filled states, over all its element's atoms, and its marks are the means around their 10% and 90% points. Its count includes its share of the bonds, so a formally empty shell has one too.", "In our tests against measurement (in arXiv:1505.05245 and arXiv:2007.11150), r²SCAN put the d states of Zn and Cd 1.6 to 3.2 eV too high.", "Energies are from the Fermi level, and states are counted down to −12 eV, or −17 for Sc 3d and Zn 3d. A shell may have gaps between its marks, so its centre is a mean and needn't be a level. Weight in a distant band can pull a mark far out, and the centre too.", "Densities of states are of both spins, and are converged to about 5%, except beside narrow peaks and in dips. Those at the Fermi level are averaged over about 0.1 eV, so beside a steep edge they take in its tail.", "The rest of the states lies in shells that aren't named, such as most elements' outer s, or in no orbital, as between the atoms. Most metals' empty p shells aren't projected on, so their neighbours' counts and shares take in part of that weight.", "The d shell of Sc is wide enough to take in part of the neighbours' states, so its weight in the filled states and at the Fermi level can be too high."], "values": {"filled_shells": {"Sc 3d": {"electrons_per_atom": 2.1, "centre_eV": -1.74, "lower_mark_eV": -5.7, "upper_mark_eV": -0.2}, "Pd 4d": {"electrons_per_atom": 9.5, "centre_eV": -3.39, "lower_mark_eV": -5.1, "upper_mark_eV": -2.2}, "Zn 3d": {"electrons_per_atom": 10.0, "centre_eV": -7.52, "lower_mark_eV": -8.0, "upper_mark_eV": -6.9}}, "states_at_the_fermi_level_per_eV_per_atom": 0.51, "mean_states_per_eV_per_atom_in_ranges_from_the_fermi_level": {"−1.5 to 0 eV": 0.45, "−0.3 to 0 eV": 0.47, "0 to 0.3 eV": 0.53, "0 to 1.5 eV": 0.48}, "shares_at_the_fermi_level_percent": {"Sc 3d": 55, "Pd 4d": 5, "Zn 3d": 1, "the rest": 39}, "states_at_the_fermi_level_per_eV_per_atom_of_its_element": {"Sc 3d": 1.31, "Pd 4d": 0.17, "Zn 3d": 0.011}}, "structure": {"cell": {"a": 4.228, "b": 8.553, "c": 12.444}, "sites": [["Sc", "2a", 0, 0, 0], ["Sc", "4i", 0, 0, 0.3003], ["Pd", "4h", 0, 0.183, 0.5], ["Zn", "2d", 0.5, 0, 0.5], ["Zn", "8l", 0, 0.2791, 0.1322], ["Zn", "8l", 0, 0.3594, 0.3328]], "relaxed_in": "r²SCAN", "starting_structure": "a calculated one from the Alexandria database"}, "ground_state": {"method": "r²SCAN", "program": "our DFT code", "energy_above_hull_meV_per_atom": 22, "magnetic_order": "none"}, "notes_on_the_results": {"notes": ["Within 1.5 eV of the Fermi level the density of states, per eV and atom and averaged over about 0.1 eV, is highest (0.58) at +0.80 eV. Within 1.5 eV of the Fermi level it is lowest (0.36) at −1.45 eV."]}, "run_times": {"this_property": ["Our DFT code, r²SCAN single point with density of states (14 atoms, 9×9×9 k-mesh, 17×17×17 k-mesh for the density of states): 1.7 min on 16 vCPUs (AMD EPYC)."]}}